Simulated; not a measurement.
{"formula": "MoNi2Pt6", "space_group": "C2/m", "property": "electric field gradients and quadrupole couplings", "method": {"name": "r²SCAN", "program": "our DFT code", "known_error": "These runs use's own PAW data, which differ from the ground state's."}, "notes": ["The gradients are for atoms at rest. Vzz is the tensor's principal value of largest size. A coupling is the size of eQVzz/h, for the isotope's tabulated quadrupole moment Q (Stone, IAEA, INDC(NDS)-0833, 2021). A site's number counts its element's sites in the structure's order.", "Spin–orbit coupling is left out, which can move the gradients at and beside Pt. In our tests it moved some heavy elements' by next to nothing, and Bi's in Bi₂Se₃ by over half."], "caution": "Some of these results are doubtful; see the notes after them.", "values": {"sites": {"Mo": {"Vzz_1e21_V_per_m2": 2.26, "asymmetry": 0.13, "isotope": "95Mo", "quadrupole_coupling_size_MHz": 1.2, "highest_NQR_line_MHz": 0.359}, "Ni": {"Vzz_1e21_V_per_m2": -2.75, "asymmetry": 0.18, "isotope": "61Ni", "quadrupole_coupling_size_MHz": 10.8, "highest_NQR_line_MHz": 5.42}, "Pt1": {"Vzz_1e21_V_per_m2": 11.3, "asymmetry": 0.25, "Vzz_axis": "along c (along its bonds to Mo and Pt)"}, "Pt2": {"Vzz_1e21_V_per_m2": -1.61, "asymmetry": 0.38, "Vzz_axis": "at 48° to its shortest bond (to Pt)"}, "Pt3": {"Vzz_1e21_V_per_m2": 4.53, "asymmetry": 0.94, "Vzz_axis": "at 35° to its shortest bond (to Ni)"}}}, "structure": {"cell": {"a": 8.628, "b": 3.827, "c": 8.2, "beta": 108.62}, "sites": [["Mo", "2a", 0, 0, 0], ["Ni", "4i", 0.3416, 0, 0.7859], ["Pt", "4i", 0.002, 0, 0.678], ["Pt", "4i", 0.3319, 0, 0.4444], ["Pt", "4i", 0.3341, 0, 0.1061]], "relaxed_in": "r²SCAN", "starting_structure": "a calculated one from the Alexandria database"}, "ground_state": {"method": "r²SCAN", "program": "our DFT code", "energy_above_hull_meV_per_atom": 40, "magnetic_order": "none"}, "notes_on_the_results": {"notes": ["By Löwdin's projections in our DFT code, Pt1's d orbitals hold 8.94 electrons, and dxy + dx²−y² − (dxz + dyz)/2 − dz² is +0.09, with z along the axis of Vzz; Pt2's d orbitals hold 8.98 electrons, and dxy + dx²−y² − (dxz + dyz)/2 − dz² is 0.00, with z along the axis of Vzz; Pt3's d orbitals hold 8.87 electrons, and dxy + dx²−y² − (dxz + dyz)/2 − dz² is −0.02, with z along the axis of Vzz. These counts move charge from anions to cations, so they compare only between sites with like neighbours, and to about 0.03 electron. A positive imbalance makes Vzz more positive, but uneven p orbitals, which aren't counted, often outweigh it.", "The gradient at Pt1, Pt2 and Pt3 is what is left of large parts that cancel.", "The gradient at Ni is less sure than the known error says. In our repeats of gradients over 0.3 × 10²¹ V/m² that passed our other checks, our DFT code's and VASP's sizes differed by over a quarter at 17 of 48 sites of Ni, against 4% of the sites of most other elements.", "At Mo and Ni, a coarser mesh of k-points may change the gradient by up to a quarter, or by 0.04 × 10²¹ V/m² where it is small.", "We haven't compared a gradient at Pt1, Pt2 and Pt3 with measurement, so the known error doesn't cover it.", "Where the asymmetry is near 1, Vzz's sign and axis say little."]}, "run_times": {"this_property": ["Our DFT code, r²SCAN single point with electric field gradients (9 atoms, 3,388 k-points): 91 s on 16 vCPUs (Intel Xeon).", "Our DFT code, r²SCAN single point with electric field gradients on a coarser k-mesh as a check (9 atoms, 1,512 k-points): 2.1 min on 4 vCPUs (Intel Xeon).", "Our DFT code, r²SCAN single point (9 atoms, 675 k-points): 24 s on 16 vCPUs (AMD EPYC).", "Together these used 39 vCPU-minutes."]}}